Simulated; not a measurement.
{"formula": "Mg2Ir3Ge2", "space_group": "R-3m", "property": "plasma frequency and Fermi velocity", "method": {"name": "r²SCAN", "program": "The DFT code and BoltzTraP2 26.3.1", "known_error": "In our tests on 28 metals, its plasma frequencies missed the measured ones by 13% in the median and were mostly too high, most of all in the magnets Fe and FeSn, at 1.7 and 2.6 times the measured."}, "notes": ["BoltzTraP2 interpolated the bands from 213 irreducible k-points. The sums over the Fermi surface are at 300 K, without spin–orbit coupling. The plasma frequency is Drude's, unscreened. All electrons are taken to have one mean free path λ, which isn't calculated. Correlations that make electrons heavier are left out."], "values": {"plasma_frequency_eV": 4.97, "rms_fermi_velocity_1e5_m_per_s": 5.67, "resistivity_times_mean_free_path_1e-16_ohm_m2": 13.7, "lowest_plasma_frequency_eV": 2.01, "highest_plasma_frequency_eV": 5.91, "resistivity_times_mean_free_path_along_best_axis_1e-16_ohm_m2": 10.1, "resistivity_times_mean_free_path_along_worst_axis_1e-16_ohm_m2": 45.4}, "structure": {"cell": {"a": 4.284, "c": 20.906}, "sites": [["Mg", "6c", 0, 0, 0.1309], ["Ir", "3a", 0, 0, 0], ["Ir", "6c", 0, 0, 0.2644], ["Ge", "6c", 0, 0, 0.391]], "relaxed_in": "r²SCAN", "starting_structure": "a calculated one from the Alexandria database"}, "ground_state": {"method": "r²SCAN", "program": "dft", "energy_above_hull_meV_per_atom": 56, "magnetic_order": "none"}, "notes_on_the_results": {"notes": ["The plasma frequency is 5.91 eV in the ab plane and 2.01 along c, with a root mean square of 4.97. On their own k-mesh, these sums have 0.46 states per eV and atom at the Fermi level.", "The resistivity times λ is 10.1 × 10⁻¹⁶ Ω m² in the ab plane and 45.4 along c, with a harmonic mean of 13.7."]}, "run_times": {"this_property": ["r²SCAN single point with band energies, 2 runs (7 atoms, 500 k-points): 14 s (bands at 98 k-points) and 16 s (bands at 213 k-points) on 4 vCPUs (AMD EPYC).", "r²SCAN single point with band energies (7 atoms, 500 k-points, bands at 320 k-points): 9 s on 16 vCPUs (AMD EPYC).", "BoltzTraP2, band interpolation and Boltzmann transport, 2 runs (7 atoms, 4 bands): 7 s (98 irreducible k-points) and 8 s (213 irreducible k-points) on 4 vCPUs (Intel Xeon).", "Together these used 5.4 vCPU-minutes."]}}